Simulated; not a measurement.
{"formula": "Cu2Cd0.25Fe0.75GeSe4", "space_group": "I-42m", "property": "random alloy", "of": {"alloy": "Cu2Cd1-xFexGeSe4", "x": 0.75}, "method": {"name": "r²SCAN on a special quasirandom cell of 128 atoms, at 0 K and without the entropy of mixing; the gap is HSE06's without spin–orbit coupling, from that cell's highest filled level to its lowest empty one", "program": "The DFT code, and icet 4.0 for the arrangement", "known_error": "We have no test on such alloys, and in our tests on seven alloys with a gap and no moments, whose interaction parameters were between 0 and 0.25 eV, those lay 0.03 eV from measured or fitted values on average, usually above."}, "notes": ["In our tests two codes' mixing energies differed by up to 1.3 meV per atom, which here would be 0.06 eV in the interaction parameter.", "Without a U, r²SCAN's gap in a compound with moments on an open d shell can be several times too narrow, or missing.", "r²SCAN can choose the wrong magnetic order for an end member, or give one to a crystal that really has none.", "The cell holds only 4 Cd atoms, so it is a rough stand-in for a random alloy.", "The distances are means over each shared site's 4 nearest atoms."], "values": {"band_gap_eV": null, "mixing_energy_meV_per_atom": 2.0, "interaction_parameter_eV_per_shared_site": 0.085, "formation_energy_eV_per_atom": -0.348, "net_spin_moment_μB_per_atom": 0.0, "mean_sizes_of_spin_moments_in_atomic_spheres_μB": {"Fe": 3.28}, "density_g_per_cm3": 5.53, "volume_Å3_per_atom": 21.99, "volume_above_vegards_law_percent": -0.1, "mean_nearest_neighbour_distances_Å": {"Cd–Se": 2.64, "Fe–Se": 2.45}}, "structure": {"cell": {"a": 5.643, "c": 11.049}, "sites": [["Cu", "4d", 0, 0.5, 0.25], [{"Cd": 0.25, "Fe": 0.75}, "2a", 0, 0, 0], ["Ge", "2b", 0, 0, 0.5], ["Se", "8i", 0.2439, 0.2439, 0.3703]], "relaxed_in": "r²SCAN", "starting_structure": "one between the relaxed Cu2CdGeSe4 and Cu2FeGeSe4, both begun in the structure of Cu2CdGeSe4, which is a calculated one from the Materials Project"}, "ground_state": {"method": "r²SCAN", "program": "dft", "energy_above_hull_meV_per_atom": 12}, "notes_on_the_results": {"notes": ["Its gap in HSE06 has no value. The magnetic cell is over our size limit for HSE06, of about 1370 valence electrons.", "Among measured and predicted phases the hull is of Cu5Ge2Se7 (C2), CuFe2Se3 (C2/m), GeSe2 (P2_1/c), CdSe (P6_3mc) and Ge, and lies 10 meV per atom below the end members in this structure, from which the mixing energy is taken.", "The cell's spins were started in the antiferromagnetic order that was found for Cu2FeGeSe4. No other start was tried, so a lower state may exist, and a real alloy's spins may be disordered. The mixing energy is taken from each end member's own lowest state, which for Cu2CdGeSe4 has no moments.", "The search for the arrangement kept half of the Fe atoms on the sites of each direction of spin, as a random alloy has them on average.", "The structure is the supercell's average, in Cu2CdGeSe4's symmetry, and the atoms lie up to 0.18 Å from its sites. A learned potential took the relaxation's first steps, and DFT finished it.", "The formation energy is relative to fcc Cu, hcp Cd, ferromagnetic bcc Fe, diamond Ge and trigonal Se."]}, "run_times": {"this_property": ["r²SCAN single point, 5 runs (8 atoms): from 6 s (75 k-points, light settings) to 15 s (200 k-points) on 4 vCPUs (AMD EPYC), summing to 49 s.", "r²SCAN single point (128 atoms, 3×3×3 k-mesh, spin-polarised): 23 min on 16 vCPUs (Intel Xeon).", "r²SCAN relaxation (8 atoms, 5×5×5 k-mesh, 4 steps): 17 s on 4 vCPUs (AMD EPYC).", "r²SCAN relaxation (128 atoms, 8 k-points, spin-polarised, 5 steps): 12 min on 16 vCPUs (Intel Xeon).", "r²SCAN single point with band energies, 3 runs (8 atoms, 147 k-points): from 8 s (bands at 3 k-points) to 15 s (bands at 70 k-points) on 4 vCPUs (AMD EPYC), summing to 31 s.", "r²SCAN single point with band energies, 2 runs (128 atoms, 3×3×3 k-mesh, spin-polarised): 31 min (bands at 17 k-points) and 55 min (bands at 48 k-points) on 16 vCPUs (Intel Xeon).", "The learned potential PET-OMat, first guess at the structure, which DFT may not use (8 atoms): 9 s on 4 vCPUs (Intel Xeon).", "r²SCAN single point, 8 runs: from 19 s (8 atoms, 200 k-points, light settings) to 98 s (8 atoms, 600 k-points, spin-polarised) on 4 vCPUs (Intel Xeon), summing to 5.9 min.", "r²SCAN single point, 4 runs (16 atoms, spin-polarised): from 38 s (128 k-points, light settings) to 98 s (300 k-points) on 16 vCPUs (Intel Xeon), summing to 4.2 min.", "r²SCAN relaxation (8 atoms, 245 k-points, spin-polarised, 5 steps): 45 s on 16 vCPUs (Intel Xeon).", "r²SCAN relaxation (8 atoms, 75 k-points, spin-polarised, 5 steps): 38 s on 4 vCPUs (Intel Xeon).", "r²SCAN single point with band energies, 2 runs (16 atoms, 300 k-points, spin-polarised): 1.7 min (bands at 58 k-points) and 2.8 min (bands at 142 k-points) on 16 vCPUs (Intel Xeon).", "The learned potential PET-OMat, relaxations of the shaken end members, with the choice of their supercell (128 atoms): 44 s on 4 vCPUs (Intel Xeon).", "icet and the learned potential PET-OMat, search for a special quasirandom structure, and its relaxation to start DFT from, 2 runs (128 atoms): 35 to 55 s each on 4 vCPUs.", "Together these used 35 vCPU-hours.", "Its runs, timed or not, include those on its pure end members."]}}